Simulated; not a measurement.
{"formula": "PbSe", "space_group": "Fm-3m", "property": "the electronic and static permittivities, Born charges and optical vibrations at Γ", "method": {"name": "the dielectric response, starting from the crystal as relaxed in HSE06+D3", "program": "our DFT code", "run_in": "HSE06+D3", "as_run": ["Our DFT code calculated the response to a field and the vibrations at Γ by perturbation theory in HSE06+D3, for the relaxed crystal."], "by_quantity": ["birefringence: HSE06+D3, of the electrons alone, at long wavelengths; in size", "refractive index: HSE06+D3, of the electrons alone, at long wavelengths"], "in_general": "Perturbation theory gives the electronic permittivity and, except in most magnets, the Born charges. Where it can't take the ground state's functional, another stands in. Harmonic vibrations give the ions' part. Against measurements, r²SCAN's electronic permittivity was typically 5% off (HSE06's 2%), at worst 31% high or 66% low, and the top frequency 3%. Across 120 crystals, r²SCAN's static permittivity was typically 4% off below 20, and 21% above. Our DFT code gives the electrons' response and force constants. A repeat uses VASP. Our own scripts take slopes where runs give only forces or Berry phases, impose symmetry and sum rules, find the modes, and apply Gonze and Lee's formulas."}, "notes": ["Our DFT code calculated the response to a field and the vibrations at Γ by perturbation theory in HSE06+D3, for the relaxed crystal."], "values": {"electronic_permittivity": 17.81, "static_permittivity": 129.8, "refractive_index": 4.22, "birefringence": 0, "lowest_optical_vibration_at_Γ_in_cm⁻¹": 57, "highest_vibration_at_Γ_without_the_longitudinal_shift_in_cm⁻¹": 57, "highest_vibration_at_Γ_with_the_longitudinal_shift_in_cm⁻¹": 155}, "structure": {"cell": {"a": 6.064}, "sites": [["Pb", "4a", 0, 0, 0], ["Se", "4b", 0.5, 0.5, 0.5]], "relaxed_in": "HSE06+D3", "starting_structure": "a measured one from the Crystallography Open Database"}, "notes_on_the_results": {"notes": ["Electronic permittivity ε∞, with the ions held: 17.81. Well below the gap and above the vibrations, the mean gives a refractive index of 4.220.", "Born charges in e, as means over directions: Pb +4.88, Se −4.88.", "Static permittivity, with the ions free and the cell held: 130. The ions' part comes from the vibration at 57 cm⁻¹, whose kinetic energy is 72% Se and 28% Pb.", "Optical vibrations at Γ, without the longitudinal shift, in cm⁻¹: 57* (×3). Those marked * are infrared-active. With the field that a long polar wave brings, the highest frequency in any direction is 155 cm⁻¹."]}, "run_times": {"this_calculation": ["Our DFT code, HSE06+D3 DFPT Γ-point phonons with their ground state (2 atoms, 9×9×9 k-mesh): 45 s on 32 vCPUs (AMD EPYC).", "Our DFT code, HSE06 single point (2 atoms, 5×5×5 k-mesh): 5 s on 16 vCPUs (Intel Xeon).", "Our DFT code, HSE06 DFPT permittivity and Born charges with their ground state (2 atoms, 5×5×5 k-mesh, 8×8×8 non-uniform k-mesh for the field's response in a reduced basis, 3×3×3 k-mesh for the exact exchange in that response): 31 s on 16 vCPUs (Intel Xeon).", "Together these used 34 vCPU-minutes."]}}